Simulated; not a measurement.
{"formula": "SiS2", "space_group": "I-42d", "property": "Seebeck coefficient against doping and temperature", "of": {"carriers": "electrons"}, "method": {"name": "Boltzmann equation at a constant relaxation time, on HSE06's bands with spin–orbit coupling, as our own script fitted them to its levels and r²SCAN's", "program": "The DFT code and BoltzTraP2 26.3.1"}, "notes": ["BoltzTraP2 interpolated the bands from 203 k-points that symmetry leaves distinct, and misses further points near the edges by about 1 meV.", "Each mass is that of one parabolic band with as many electrons and the same conductivity or Seebeck coefficient.", "The values without an axis are for grains of all orientations side by side.", "While one sign of carrier conducts, the coefficient depends on how the relaxation time changes with energy, and not on its length. The second set of values has scattering in proportion to the density of states, which in doped crystals missed measurements by more, nearly always falling short, and sometimes had the wrong sign.", "Doping only moves the Fermi level in the static crystal's bands, which is crude at 10²¹ per cm³. Phonon drag and polarons are left out, and whether the crystal can be so doped or so heated isn't calculated.", "The remaining notes are on the crystal's structure and ground state.", "The measured crystal that matches it was made under high pressure, and may be only metastable at normal pressure.", "A real form can lie above another if it is made at high pressure or temperature. DFT can also misrank two forms, as r²SCAN puts rutile above anatase, and hcp Co above bcc.", "The gap in r²SCAN is typically 20 to 30% too narrow, by our tests."], "caution": "Some of these results are doubtful; see the notes after them.", "structure": {"cell": {"a": 5.553, "c": 8.7}, "sites": [["Si", "4a", 0, 0, 0], ["S", "8d", 0.2177, 0.25, 0.125]], "relaxed_in": "r²SCAN", "starting_structure": "a measured one from the Crystallography Open Database"}, "values": {"net_doping_per_cm3": [1e+18, 1e+19, 1e+20, 1e+21], "seebeck_coefficient_microvolt_per_K": {"300 K": [-413, -223, -104, -48], "600 K": [-554, -361, -202, -95], "900 K": [-653, -456, -275, -133]}, "seebeck_coefficient_with_scattering_by_density_of_states_microvolt_per_K": {"300 K": [-356, -170, -19, -10], "600 K": [-447, -252, -80, -21], "900 K": [-518, -322, -139, -35]}, "seebeck_coefficient_by_axis_microvolt_per_K": {"a": {"300 K": [-412, -223, -104, -45], "600 K": [-553, -360, -202, -92], "900 K": [-651, -455, -273, -130]}, "c": {"300 K": [-414, -224, -103, -52], "600 K": [-554, -361, -202, -99], "900 K": [-655, -459, -277, -137]}}, "conductivity_over_relaxation_time_1e18_per_ohm_m_s": {"300 K": [0.055, 0.55, 5.2, 39], "600 K": [0.051, 0.51, 4.8, 38], "900 K": [0.045, 0.45, 4.3, 35]}, "conductivity_over_relaxation_time_by_axis_1e18_per_ohm_m_s": {"a": {"300 K": [0.046, 0.45, 4.3, 32], "600 K": [0.042, 0.42, 4.0, 31], "900 K": [0.037, 0.37, 3.5, 28]}, "c": {"300 K": [0.074, 0.74, 7.1, 54], "600 K": [0.069, 0.69, 6.5, 52], "900 K": [0.061, 0.6, 5.8, 48]}}, "fermi_level_above_the_conduction_band_bottom_eV": {"300 K": [-0.06, 0.01, 0.13, 0.33], "600 K": [-0.18, -0.06, 0.09, 0.31], "900 K": [-0.35, -0.17, 0.03, 0.28]}, "conductivity_mass_in_electron_masses": {"300 K": [0.51, 0.52, 0.54, 0.72], "600 K": [0.55, 0.55, 0.58, 0.75], "900 K": [0.63, 0.63, 0.66, 0.81]}, "seebeck_mass_in_electron_masses": {"300 K": [0.53, 0.54, 0.81, 1.6], "600 K": [0.8, 0.82, 1.1, 1.7], "900 K": [1.1, 1.2, 1.3, 1.7]}, "highest_power_factor_over_relaxation_time_1e10_W_per_m_K2_s": {"300 K": 11, "600 K": 34, "900 K": 62}, "doping_at_that_power_factor_per_cm3": {"300 K": 4e+20, "600 K": 1e+21, "900 K": 1e+21}, "seebeck_coefficient_at_that_power_factor_microvolt_per_K": {"300 K": -78, "600 K": -95, "900 K": -133}, "with_a_coefficient_of_at_least_100_microvolt_per_K": {"highest_power_factor_over_relaxation_time_1e10_W_per_m_K2_s": {"300 K": 7.3, "600 K": 34}, "doping_at_that_power_factor_per_cm3": {"300 K": 1e+20, "600 K": 9e+20}, "seebeck_coefficient_at_that_power_factor_microvolt_per_K": {"300 K": -100, "600 K": -101}}, "gap_of_these_bands_eV": 4.19}, "ground_state": {"method": "r²SCAN", "program": "dft", "energy_above_hull_meV_per_atom": 22, "magnetic_order": "none"}, "notes_on_the_results": {"notes": ["The bands are r²SCAN's, corrected by a fit to HSE06's own levels at 60 k-points. Near the edges the fit misses a point that is left out of it by about 3 meV, on average.", "The bands have a gap of 4.19 eV, against a gap of 3.53 eV in r²SCAN with spin–orbit coupling.", "Within 0.3 eV of their bottom, the conduction bands have minima at Γ (one valley) and at a point near k = (0.19, 0, 1) (4 valleys, 0.16 eV higher). Here k is in the reciprocal axes of the conventional cell. Valleys with a barrier of under 15 meV between them count as one.", "The highest power factor is sought among the dopings of 10¹⁷ to 10²¹ per cm³ that give the coefficient the carriers' own sign, and leave the Fermi level within 0.5 eV of the gap. At 600 and 900 K it is still rising at one of those limits. At 300 and 600 K its coefficient is under 100 μV/K in size, so the carriers' own conduction of heat would leave a poor thermoelectric.", "The remaining notes are on the crystal's structure and ground state.", "The crystal lies 22 meV per atom above another structure of this formula, one built by analogy with a form of GeS₂, in space group P2_1/c, whose strongest bonds, judged by their lengths, form layers."], "on_the_method": {"known_error": "In our only tests with gaps over 1 eV in r²SCAN, on three oxides and TiCoSb, whose gaps reach 2.2 eV, it fell short of all 14 measured coefficients, typically by a third."}}, "run_times": {"this_property": ["r²SCAN+SOC single point with band energies, 2 runs (6 atoms, 75 k-points): 6 s (bands at 40 k-points) and 15 s (bands at 151 k-points) on 16 vCPUs (AMD EPYC).", "r²SCAN+SOC single point with band energies, 3 runs (6 atoms, 75 k-points): from 9 s (bands at 9 k-points) to 16 s (bands at 35 k-points) on 4 vCPUs (AMD EPYC), summing to 35 s.", "Gaussian-process model of a hybrid's correction to the bands, 3 runs: 2 s each on 4 vCPUs (AMD EPYC), summing to 6 s.", "HSE06+SOC single point with band energies, 2 runs (6 atoms, 75 k-points, light settings): 66 s (bands at 20 k-points) and 82 s (bands at 28 k-points) on 16 vCPUs (AMD EPYC).", "BoltzTraP2, band interpolation and Boltzmann transport (6 atoms, 16 bands, 203 irreducible k-points): 8 s on 4 vCPUs (AMD EPYC).", "BoltzTraP2, band interpolation and search for valleys (6 atoms, 16 bands, 203 irreducible k-points): 3 s on 4 vCPUs (AMD EPYC).", "Together these used 49 vCPU-minutes."]}}